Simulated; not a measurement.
{"formula": "YScZr2P4", "space_group": "P2/m", "property": "plasma frequency and Fermi velocity", "method": {"name": "r²SCAN", "program": "The DFT code and BoltzTraP2 26.3.1", "known_error": "In our tests on 28 metals, its plasma frequencies missed the measured ones by 13% in the median and were mostly too high, most of all in the magnets Fe and FeSn, at 1.7 and 2.6 times the measured."}, "notes": ["BoltzTraP2 interpolated the bands from 7514 irreducible k-points. The sums over the Fermi surface are at 300 K, without spin–orbit coupling. The plasma frequency is Drude's, unscreened. All electrons are taken to have one mean free path λ, which isn't calculated. Correlations that make electrons heavier are left out."], "values": {"plasma_frequency_eV": 4.98, "rms_fermi_velocity_1e5_m_per_s": 6.87, "resistivity_times_mean_free_path_1e-16_ohm_m2": 14.4, "lowest_plasma_frequency_eV": 4.73, "highest_plasma_frequency_eV": 5.15, "resistivity_times_mean_free_path_along_best_axis_1e-16_ohm_m2": 13.6, "resistivity_times_mean_free_path_along_worst_axis_1e-16_ohm_m2": 15.6}, "structure": {"cell": {"a": 6.573, "b": 3.797, "c": 6.636, "beta": 109.29}, "sites": [["Y", "1a", 0, 0, 0], ["Sc", "1e", 0.5, 0.5, 0], ["Zr", "1f", 0, 0.5, 0.5], ["Zr", "1g", 0.5, 0, 0.5], ["P", "2m", 0.2547, 0, 0.7451], ["P", "2n", 0.2597, 0.5, 0.2598]], "relaxed_in": "r²SCAN", "starting_structure": "a calculated one from the Alexandria database"}, "ground_state": {"method": "r²SCAN", "program": "dft", "energy_above_hull_meV_per_atom": 26, "magnetic_order": "none"}, "notes_on_the_results": {"notes": ["The plasma frequency is 5.15 eV at 6° from a, 5.04 along b and 4.73 at 6° from the normal to the ab plane, with a root mean square of 4.98. On their own k-mesh, these sums have 0.39 states per eV and atom at the Fermi level.", "The resistivity times λ is 13.6 × 10⁻¹⁶ Ω m² at 7° from a, 14.1 along b and 15.6 at 7° from the normal to the ab plane, with a harmonic mean of 14.4."]}, "run_times": {"this_property": ["r²SCAN single point with band energies, 13 runs (8 atoms, 294 k-points): from 9 s (bands at 370 k-points) to 26 s (bands at 1,878 k-points) on 16 vCPUs, summing to 3.5 min.", "BoltzTraP2, band interpolation and Boltzmann transport, 4 runs (8 atoms, 5 bands): from 7 s (134 irreducible k-points) to 48 s (2,610 irreducible k-points) on 4 vCPUs (AMD EPYC), summing to 72 s.", "BoltzTraP2, band interpolation and Boltzmann transport (8 atoms, 5 bands, 7,514 irreducible k-points): 2.4 min on 32 vCPUs (AMD EPYC).", "Together these used 2.3 vCPU-hours."]}}